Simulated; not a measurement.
{"formula": "ZnS", "space_group": "P3m1", "property": "spin–orbit splittings at the band edges", "method": {"name": "r²SCAN with spin–orbit coupling", "program": "dft", "known_error": "In our tests on 11 semiconductors with no atom heavier than tellurium, r²SCAN's split-off energies were typically 5% under the measured ones (in Carrier and Wei, arXiv:cond-mat/0403409), while its gaps are usually too narrow, and its spin splittings have had only one test against measurement (Sakano et al., arXiv:1205.3005)."}, "notes": ["The bands, and so the gap, were made self-consistent with spin–orbit coupling, with no atom moved.", "The remaining notes are on the crystal's structure and ground state.", "The gap in r²SCAN is typically 20 to 30% too narrow, by our tests."], "structure": {"cell": {"a": 3.811, "c": 74.723}, "sites": [["Zn", "1a", 0, 0, 0], ["Zn", "1a", 0, 0, 0.0834], ["Zn", "1a", 0, 0, 0.2083], ["Zn", "1a", 0, 0, 0.2918], ["Zn", "1a", 0, 0, 0.4167], ["Zn", "1a", 0, 0, 0.5001], ["Zn", "1a", 0, 0, 0.6251], ["Zn", "1a", 0, 0, 0.75], ["Zn", "1a", 0, 0, 0.875], ["Zn", "1b", "1/3", "2/3", 0.0417], ["Zn", "1b", "1/3", "2/3", 0.1667], ["Zn", "1b", "1/3", "2/3", 0.3334], ["Zn", "1b", "1/3", "2/3", 0.4584], ["Zn", "1b", "1/3", "2/3", 0.5834], ["Zn", "1b", "1/3", "2/3", 0.7083], ["Zn", "1b", "1/3", "2/3", 0.7918], ["Zn", "1b", "1/3", "2/3", 0.9167], ["Zn", "1c", "2/3", "1/3", 0.1251], ["Zn", "1c", "2/3", "1/3", 0.25], ["Zn", "1c", "2/3", "1/3", 0.375], ["Zn", "1c", "2/3", "1/3", 0.5418], ["Zn", "1c", "2/3", "1/3", 0.6667], ["Zn", "1c", "2/3", "1/3", 0.8334], ["Zn", "1c", "2/3", "1/3", 0.9584], ["S", "1a", 0, 0, 0.0312], ["S", "1a", 0, 0, 0.1146], ["S", "1a", 0, 0, 0.2396], ["S", "1a", 0, 0, 0.323], ["S", "1a", 0, 0, 0.4479], ["S", "1a", 0, 0, 0.5313], ["S", "1a", 0, 0, 0.6563], ["S", "1a", 0, 0, 0.7813], ["S", "1a", 0, 0, 0.9063], ["S", "1b", "1/3", "2/3", 0.073], ["S", "1b", "1/3", "2/3", 0.1979], ["S", "1b", "1/3", "2/3", 0.3646], ["S", "1b", "1/3", "2/3", 0.4897], ["S", "1b", "1/3", "2/3", 0.6146], ["S", "1b", "1/3", "2/3", 0.7396], ["S", "1b", "1/3", "2/3", 0.823], ["S", "1b", "1/3", "2/3", 0.9479], ["S", "1c", "2/3", "1/3", 0.1563], ["S", "1c", "2/3", "1/3", 0.2813], ["S", "1c", "2/3", "1/3", 0.4063], ["S", "1c", "2/3", "1/3", 0.573], ["S", "1c", "2/3", "1/3", 0.6979], ["S", "1c", "2/3", "1/3", 0.8646], ["S", "1c", "2/3", "1/3", 0.9896]], "relaxed_in": "r²SCAN", "starting_structure": "a calculated one from the Materials Project"}, "values": {"r²SCAN_gap_without_the_coupling_eV": 2.71, "r²SCAN_gap_with_the_coupling_eV": 2.69, "valence_top_at": "Γ", "conduction_bottom_at": "Γ", "valence_spin_splitting_meV": 0, "valence_spin_splitting_coefficient_α_eV_Å": "under 0.05", "conduction_spin_splitting_meV": 0, "conduction_spin_splitting_coefficient_α_eV_Å": "under 0.05"}, "measured": ["Measured on ZnS (cubic, F-43m): band gap 3.68 eV (298 K).", "Measured on ZnS (phase not stated): band gap 3.6 eV (300 K)."], "ground_state": {"method": "r²SCAN", "program": "dft", "energy_above_hull_meV_per_atom": 0, "magnetic_order": "none"}, "notes_on_the_results": {"notes": ["Without the coupling, neither edge is a threefold level that lies clear of the other bands, so no split-off energy is given.", "Spins at the valence edge: the band's two branches lie within 1 meV of each other. Near Γ they have no splitting that is linear in k, or one with a coefficient under 0.05 eV Å.", "Spins at the conduction edge: the band's two branches lie within 1 meV of each other. Near Γ they have no splitting that is linear in k, or one with a coefficient under 0.05 eV Å."]}, "run_times": {"this_property": ["r²SCAN+SOC single point with band energies (48 atoms, 36 k-points, with a search for the band edges over many further k-points): 3.0 min on 16 vCPUs (AMD EPYC)."]}}